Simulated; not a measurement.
{"material": "ZrO2, as a (101) film at -2% biaxial strain", "series": ["ZrO2, in a cell of 32 formula units, as a film at -2% strain: the film's plane changes", "Fluorite oxides, in a cell of 32 formula units, as a (101) film at -2% strain: the host changes", "ZrO2, in a cell of 32 formula units, as a (101) film: the strain changes"], "method": "Plane-wave PAW DFT in our DFT code, with static nuclei, in a neutral periodic cell of 32 formula units, Zr32O64. Structures were searched with the learned potential PET-MAD, which also proposed the steps, and relaxed on r²SCAN+rVV10's forces at the k-point (¼, ¼, ¼). Values in r²SCAN, PBEsol and LDA are each relaxed again in that functional, on its own lattice, and HSE06's are single points on the r²SCAN+rVV10 structures. Energies, gaps and charges are taken on four k-points that include Γ, after a search for lower electronic states, which also tries spin in the main method, and in the others if the gap is narrow. A gap is between the last filled and the first empty level there, a defect's included. The smooth cutoff is centred at 570 eV, or 510 eV in HSE06. The film is a bulk cell with no surfaces, whose plane is held at this strain from the same composition's stress-free polar phase (positive is tensile). It can stretch and shear out of that plane. The polar phase's long axis is a, its polar and spacer layers alternate along b, and its polar axis is c. Space groups are those of the pure oxides. Each phase was tested for a plateau by relaxing its atoms further, towards 0.001 eV/Å, and then its cell if they moved, and any fall of over 0.5 meV per formula unit was kept. Coordinations are Hoppe's effective ones, with their weighted bond lengths. Each rival phase is clamped to the same plane, in the lowest of the orientations that fit it best. The polar phase has the film's named orientation, and is listed again in its own lowest one, which is the fair match for its rivals. Lattices are in the first one's axes. The other methods keep the main one's orientations, which needn't be their lowest, as the functionals differ in how far they favour a denser one. A phase that wasn't found may last in an orientation that fits less well. Two cells' levels are lined up by the mean electrostatic potential at their O atoms. There is no vibrational, surface or interface energy.", "known_errors": ["The checks against measurements give mean differences, for r²SCAN+rVV10 unless another method is named. Our marks were set beforehand. A value's is in brackets, and changes between compositions or stresses have to be within 50% of their size, with 80% going the right way.", "The polar phase's lattice constants, against measured ones of HfO2 with Ce, Y or Zr and of ZrO2: 0.6% off on 16 values (mark 1%). This met our marks.", "The HSE06 gap, against a film of Hf0.5Zr0.5O2: 6% too high on 1 value (mark 10%). This met our marks.", "The tetragonal phase's energy over the monoclinic's at 0 K, against the heats of that change in hot HfO2 and ZrO2: 28% too high on 2 values (mark 30%); the change is 98% off. This missed our marks.", "Whether the dopants with which one lab found a high remanent polarisation (Y, La, Sr, Ba, Nd, Sm and Er) favour polar over monoclinic HfO2, at 6.25%, more than those with a low one (Al, Ga, In, Mg, Co and Ni): 42 of 42 pairs go the right way. This met our marks. The order within either group wasn't tested.", "Which way HfO2's phases move with more Y, Sr, Ba, Mg or Ce, against experiment: 5 of 6 go the right way. This met our marks. The wrong one is Mg's.", "Other dopants weren't checked, nor the effects of vacancies or strain.", "VASP's r²SCAN+rVV10 differs by 6% on 23 energies (of 36 meV per formula unit on average).", "In undoped crystals, on 33 energies (of 47 meV per formula unit on average), the differences from the RPA are 6% for r²SCAN+rVV10, 33% for r²SCAN, 13% for PBEsol, 35% for LDA and 50% for HSE06.", "A doped cell's stress-free phases are searched twice, the second time harder. So a lower form may remain.", "Another quasi-random arrangement of the dopants changed 84 energies between phases by 24% on average, and 28 meV per formula unit at most."], "doubts": ["Some of these results are doubtful; see the notes after them."], "energy_over_the_polar_phase_meV_per_formula_unit": {"monoclinic (P2₁/c)": {"r²SCAN+rVV10": 30.5, "r²SCAN": 13.2, "PBEsol": 23.2, "LDA": 41.1, "HSE06": 0.0, "methods_agree_on_the_sign": "too close to tell"}, "antipolar orthorhombic (Pbca)": {"r²SCAN+rVV10": -23.2, "r²SCAN": -19.4, "PBEsol": -19.8, "LDA": -21.9, "HSE06": -16.5, "methods_agree_on_the_sign": "yes"}, "tetragonal (P4₂/nmc)": {"r²SCAN+rVV10": 25.8, "r²SCAN": 29.0, "PBEsol": 23.7, "LDA": 6.0, "HSE06": 28.0, "methods_agree_on_the_sign": "yes"}, "best-oriented polar": {"r²SCAN+rVV10": 0.0, "r²SCAN": 0.0, "PBEsol": 0.0, "LDA": 0.0, "HSE06": 0.0, "methods_agree_on_the_sign": "too close to tell"}}, "lowest_of_these": {"r²SCAN+rVV10": "antipolar", "r²SCAN": "antipolar", "PBEsol": "antipolar", "LDA": "antipolar", "HSE06": "antipolar"}, "changes": {"from": "ZrO2, as a (101) film at 0% biaxial strain", "the monoclinic (P2₁/c) phase's energy over that of the polar phase in the film's named orientation, in meV per formula unit": {"r²SCAN+rVV10": -54.7, "r²SCAN": -73.1, "PBEsol": -54.5, "LDA": -42.0, "HSE06": -92.5, "methods_agree_on_the_sign": "yes"}, "the antipolar orthorhombic (Pbca) phase's energy over that of the polar phase in the film's named orientation, in meV per formula unit": {"r²SCAN+rVV10": -10.5, "r²SCAN": -10.5, "PBEsol": -9.7, "LDA": -9.8, "HSE06": -10.3, "methods_agree_on_the_sign": "yes"}, "the tetragonal (P4₂/nmc) phase's energy over that of the polar phase in the film's named orientation, in meV per formula unit": {"r²SCAN+rVV10": -2.3, "r²SCAN": -2.5, "PBEsol": -3.5, "LDA": -5.9, "HSE06": -4.4, "methods_agree_on_the_sign": "yes"}, "the best-oriented polar phase's energy over that of the polar phase in the film's named orientation, in meV per formula unit": {"r²SCAN+rVV10": 0.0, "r²SCAN": 0.0, "PBEsol": 0.0, "LDA": 0.0, "HSE06": 0.0, "methods_agree_on_the_sign": "too close to tell"}, "the polar phase's gap, in eV": {"r²SCAN+rVV10": 0.0, "r²SCAN": 0.0, "PBEsol": -0.02, "LDA": -0.01, "HSE06": 0.0, "methods_agree_on_the_sign": "too close to tell"}, "the polar phase's last filled and first empty levels, in eV": {"HSE06": [-0.04, -0.04]}}, "phases": {"polar orthorhombic (Pca2₁)": {"search": "PET-MAD relaxed 1 start, of which 1 kept this phase, and r²SCAN+rVV10 refined 1.", "r²SCAN+rVV10": {"a_b_c_A": [5.269, 4.96, 5.076], "angles_deg": [90.0, 87.8, 90.0], "volume_per_cation_site_A3": 33.14, "by_element": {"Zr": {"coordination": 6.8, "bond_A": 2.133, "bader_charge_e": 2.69}, "O": {"coordination": 3.4, "bond_A": 2.131, "bader_charge_e": -1.34}}, "mean_anion_shifts_from_fluorite_A": {"tetragonal_along_a": 0.358, "polar_along_c": 0.305, "antipolar_along_c": 0.304}, "mean_stress_in_the_plane_GPa": -8.2}, "r²SCAN": {"a_b_c_A": [5.284, 4.97, 5.093], "angles_deg": [90.0, 87.8, 90.0]}, "PBEsol": {"a_b_c_A": [5.257, 4.95, 5.065], "angles_deg": [90.0, 87.8, 90.0]}, "LDA": {"a_b_c_A": [5.215, 4.916, 5.022], "angles_deg": [90.0, 87.8, 90.0]}, "gap_eV": {"r²SCAN+rVV10": 4.4, "r²SCAN": 4.4, "PBEsol": 3.85, "LDA": 3.89, "HSE06": 5.52}}, "monoclinic (P2₁/c)": {"search": "PET-MAD relaxed 2 starts, of which 2 kept this phase, and r²SCAN+rVV10 refined 2.", "r²SCAN+rVV10": {"a_b_c_A": [5.21, 4.96, 5.48], "angles_deg": [90.0, 84.3, 90.0], "volume_per_cation_site_A3": 35.22, "by_element": {"Zr": {"coordination": 6.2, "bond_A": 2.122, "bader_charge_e": 2.69}, "O": {"coordination": 3.2, "bond_A": 2.125, "bader_charge_e": -1.34}}, "mean_stress_in_the_plane_GPa": -1.0}, "r²SCAN": {"a_b_c_A": [5.222, 4.97, 5.504], "angles_deg": [90.0, 84.2, 90.0]}, "PBEsol": {"a_b_c_A": [5.204, 4.95, 5.471], "angles_deg": [90.0, 84.2, 90.0]}, "LDA": {"a_b_c_A": [5.167, 4.916, 5.408], "angles_deg": [90.0, 84.3, 90.0]}, "gap_eV": {"r²SCAN+rVV10": 4.77, "r²SCAN": 4.77, "PBEsol": 4.22, "LDA": 4.17, "HSE06": 5.91}, "last_filled_and_first_empty_levels'_shifts_from_the_polar_phase_eV": {"HSE06": [-0.17, 0.23]}}, "antipolar orthorhombic (Pbca)": {"search": "PET-MAD relaxed 4 starts, of which 4 kept this phase, and r²SCAN+rVV10 refined 2.", "r²SCAN+rVV10": {"a_b_c_A": [5.254, 4.96, 5.069], "angles_deg": [90.0, 88.1, 90.0], "volume_per_cation_site_A3": 33.0, "by_element": {"Zr": {"coordination": 6.8, "bond_A": 2.137, "bader_charge_e": 2.69}, "O": {"coordination": 3.4, "bond_A": 2.135, "bader_charge_e": -1.34}}, "mean_stress_in_the_plane_GPa": -6.9}, "r²SCAN": {"a_b_c_A": [5.265, 4.97, 5.086], "angles_deg": [90.0, 88.1, 90.0]}, "PBEsol": {"a_b_c_A": [5.243, 4.95, 5.057], "angles_deg": [90.0, 88.0, 90.0]}, "LDA": {"a_b_c_A": [5.205, 4.916, 5.014], "angles_deg": [90.0, 88.0, 90.0]}, "gap_eV": {"r²SCAN+rVV10": 4.38, "r²SCAN": 4.37, "PBEsol": 3.82, "LDA": 3.85, "HSE06": 5.5}, "last_filled_and_first_empty_levels'_shifts_from_the_polar_phase_eV": {"HSE06": [-0.09, -0.1]}}, "tetragonal (P4₂/nmc)": {"search": "PET-MAD relaxed 2 starts, of which 2 kept this phase, and r²SCAN+rVV10 refined 2.", "r²SCAN+rVV10": {"a_b_c_A": [5.106, 4.96, 5.214], "angles_deg": [90.0, 88.1, 90.0], "volume_per_cation_site_A3": 32.99, "by_element": {"Zr": {"coordination": 6.7, "bond_A": 2.143, "bader_charge_e": 2.69}, "O": {"coordination": 3.3, "bond_A": 2.143, "bader_charge_e": -1.35}}, "mean_stress_in_the_plane_GPa": -7.1}, "r²SCAN": {"a_b_c_A": [5.119, 4.97, 5.243], "angles_deg": [90.0, 88.0, 90.0]}, "PBEsol": {"a_b_c_A": [5.093, 4.95, 5.191], "angles_deg": [90.0, 88.2, 90.0]}, "LDA": {"a_b_c_A": [5.052, 4.916, 5.121], "angles_deg": [90.0, 88.5, 90.0]}, "gap_eV": {"r²SCAN+rVV10": 4.63, "r²SCAN": 4.65, "PBEsol": 4.03, "LDA": 3.97, "HSE06": 5.74}, "last_filled_and_first_empty_levels'_shifts_from_the_polar_phase_eV": {"HSE06": [-0.11, 0.11]}}, "best-oriented polar": {"search": "PET-MAD relaxed 4 starts, of which 4 kept this phase, and r²SCAN+rVV10 refined 4.", "r²SCAN+rVV10": {"a_b_c_A": [5.269, 4.96, 5.076], "angles_deg": [90.0, 87.8, 90.0], "volume_per_cation_site_A3": 33.14, "by_element": {"Zr": {"coordination": 6.8, "bond_A": 2.133, "bader_charge_e": 2.69}, "O": {"coordination": 3.4, "bond_A": 2.131, "bader_charge_e": -1.34}}, "mean_stress_in_the_plane_GPa": -8.1}, "r²SCAN": {"a_b_c_A": [5.284, 4.97, 5.093], "angles_deg": [90.0, 87.8, 90.0]}, "PBEsol": {"a_b_c_A": [5.257, 4.95, 5.064], "angles_deg": [90.0, 87.8, 90.0]}, "LDA": {"a_b_c_A": [5.215, 4.916, 5.022], "angles_deg": [90.0, 87.8, 90.0]}, "gap_eV": {"r²SCAN+rVV10": 4.4, "r²SCAN": 4.4, "PBEsol": 3.85, "LDA": 3.89, "HSE06": 5.52}, "last_filled_and_first_empty_levels'_shifts_from_the_polar_phase_eV": {"HSE06": [0.0, 0.0]}}, "non-polar orthorhombic (Pbcn)": {"not_found": "It wasn't found without stress, so it wasn't tried as a film."}}, "r²SCAN+rVV10_structure_of_the_polar_phase": {"cell_A": [[10.537, 0.0, 0.188], [0.0, 9.919, 0.0], [0.206, 0.0, 10.151]], "fractional_positions": {"Zr": "0.0162 0.0086 0.0004; 0.0162 0.0086 0.5004; 0.9838 0.2398 0.2496; 0.9838 0.2398 0.7496; 0.0162 0.5086 0.0003; 0.0162 0.5086 0.5003; 0.9839 0.7398 0.2496; 0.9838 0.7398 0.7497; 0.2338 0.0102 0.2496; 0.2338 0.0102 0.7496; 0.2662 0.2414 0.0004; 0.2662 0.2414 0.5004; 0.2338 0.5102 0.2496; 0.2338 0.5102 0.7496; 0.2662 0.7414 0.0004; 0.2662 0.7414 0.5004; 0.5162 0.0086 0.0004; 0.5161 0.0086 0.5004; 0.4838 0.2398 0.2496; 0.4839 0.2398 0.7496; 0.5162 0.5086 0.0004; 0.5162 0.5086 0.5003; 0.4839 0.7398 0.2496; 0.4838 0.7398 0.7496; 0.7338 0.0102 0.2496; 0.7338 0.0102 0.7496; 0.7662 0.2414 0.0004; 0.7662 0.2414 0.5004; 0.7338 0.5102 0.2496; 0.7338 0.5102 0.7496; 0.7662 0.7414 0.0004; 0.7662 0.7414 0.5004", "O": "0.1317 0.1457 0.1250; 0.1170 0.1472 0.3752; 0.1317 0.1457 0.6250; 0.1170 0.1472 0.8752; 0.0650 0.4131 0.1853; 0.1862 0.4122 0.4346; 0.0650 0.4131 0.6853; 0.1862 0.4122 0.9346; 0.1317 0.6457 0.1250; 0.1170 0.6472 0.3752; 0.1317 0.6457 0.6250; 0.1170 0.6472 0.8752; 0.0650 0.9131 0.1853; 0.1862 0.9122 0.4346; 0.0650 0.9131 0.6853; 0.1862 0.9122 0.9346; 0.3817 0.1043 0.1250; 0.3670 0.1028 0.3752; 0.3817 0.1043 0.6250; 0.3670 0.1028 0.8752; 0.3151 0.3370 0.1854; 0.4363 0.3377 0.4346; 0.3151 0.3370 0.6854; 0.4363 0.3377 0.9346; 0.3817 0.6043 0.1250; 0.3670 0.6028 0.3752; 0.3817 0.6043 0.6250; 0.3670 0.6028 0.8752; 0.3151 0.8369 0.1855; 0.4363 0.8377 0.4346; 0.3151 0.8370 0.6854; 0.4363 0.8377 0.9346; 0.6317 0.1457 0.1250; 0.6170 0.1472 0.3752; 0.6317 0.1457 0.6250; 0.6170 0.1472 0.8752; 0.5650 0.4131 0.1853; 0.6862 0.4122 0.4346; 0.5650 0.4131 0.6853; 0.6862 0.4122 0.9346; 0.6317 0.6457 0.1250; 0.6170 0.6472 0.3752; 0.6317 0.6457 0.6250; 0.6170 0.6472 0.8752; 0.5650 0.9131 0.1853; 0.6862 0.9122 0.4346; 0.5650 0.9131 0.6853; 0.6862 0.9122 0.9346; 0.8817 0.1043 0.1250; 0.8670 0.1028 0.3752; 0.8817 0.1043 0.6250; 0.8670 0.1028 0.8752; 0.8151 0.3370 0.1854; 0.9363 0.3377 0.4346; 0.8151 0.3370 0.6854; 0.9363 0.3377 0.9346; 0.8817 0.6043 0.1250; 0.8670 0.6028 0.3752; 0.8817 0.6043 0.6250; 0.8670 0.6028 0.8752; 0.8151 0.8369 0.1855; 0.9363 0.8377 0.4346; 0.8151 0.8369 0.6854; 0.9363 0.8377 0.9346"}}, "notes_on_the_results": {"doubts": ["The cell that is listed as the monoclinic phase is strongly distorted, and lies 40% of the way to the tetragonal phase."]}, "run_times": ["one phase's search with PET-MAD, and its r²SCAN+rVV10 relaxations in our DFT code, 5 runs (96 atoms): 53 to 155 s each on 4 vCPUs (AMD EPYC).", "tighter r²SCAN+rVV10 relaxations of the phases in our DFT code, 6 runs (96 atoms): 40 to 49 s each on 8 vCPUs (AMD EPYC, AMD EPYC 9755).", "one phase's r²SCAN+rVV10 relaxations in our DFT code as a clamped film, with starts and steps from PET-MAD, 5 runs (96 atoms): 109 to 339 s each on 8 vCPUs (AMD EPYC 9755, Intel Xeon).", "r²SCAN+rVV10 single points in our DFT code, with a search for lower electronic states and Bader charges (96 atoms): 1,573 s on 8 vCPUs (AMD EPYC 9755).", "the phases, bands and saddle relaxed again in r²SCAN, in our DFT code, with steps from PET-MAD (96 atoms): 2,413 s on 8 vCPUs (AMD EPYC 9755).", "tighter r²SCAN relaxations of the phases in our DFT code (96 atoms): 234 s on 8 vCPUs (AMD EPYC 9755).", "r²SCAN single points in our DFT code, with a search for lower electronic states (96 atoms): 835 s on 8 vCPUs (Intel Xeon 6975P-C).", "the phases, bands and saddle relaxed again in PBEsol, in our DFT code, with steps from PET-MAD (96 atoms): 1,167 s on 8 vCPUs (AMD EPYC 9755).", "tighter PBEsol relaxations of the phases in our DFT code (96 atoms): 166 s on 8 vCPUs (AMD EPYC 9755).", "PBEsol single points in our DFT code, with a search for lower electronic states (96 atoms): 147 s on 8 vCPUs (AMD EPYC 9755).", "the phases, bands and saddle relaxed again in LDA, in our DFT code, with steps from PET-MAD (96 atoms): 2,194 s on 8 vCPUs (AMD EPYC 9755).", "tighter LDA relaxations of the phases in our DFT code (96 atoms): 119 s on 8 vCPUs (AMD EPYC 9755).", "LDA single points in our DFT code, with a search for lower electronic states (96 atoms): 151 s on 8 vCPUs (AMD EPYC 9755).", "HSE06 single points in our DFT code, with a search for lower electronic states, 2 runs (96 atoms): 54 to 57 s each on one H100."]}